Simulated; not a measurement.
{"formula": "PtS2", "space_group": "P-3m1", "property": "self-trapping of a carrier as a small polaron", "of": {"carrier": "hole"}, "method": {"name": "r²SCAN+rVV10 supercell at one k-point, searched from several distortions in PBEsol, with the carrier's self-interaction avoided by taking its energy from an orbital of the distorted, neutral cell and its forces from a run with a twentieth of it", "program": "VASP 6.6.1, with our DFT code for the permittivities", "known_error": "In 34 cases in oxides and halides, of which only three were free holes, it agreed with measurement on whether a carrier traps itself."}, "notes": ["A starting distortion around a single atom was calculated for S and Pt.", "The values leave out spin–orbit coupling."], "caution": "The crystal's structure or ground state is in some doubt; see the notes after the results.", "structure": {"cell": {"a": 3.552, "c": 5.127}, "sites": [["Pt", "1a", 0, 0, 0], ["S", "2d", "1/3", "2/3", 0.2391]], "relaxed_in": "r²SCAN+rVV10", "starting_structure": "a measured one from the Crystallography Open Database"}, "values": {"trapping_energy_eV": 0.0}, "ground_state": {"method": "r²SCAN+rVV10", "program": "our DFT code", "energy_above_hull_meV_per_atom": 0, "magnetic_order": "none"}, "notes_on_the_results": {"notes": ["The supercell has 54 atoms, and its images lie 10.7 Å apart. In that cell, at one mean-value k-point, away from Γ, VASP relaxed four starting distortions with PBEsol, in which none bound the hole, and then the likeliest of them with r²SCAN+rVV10. In r²SCAN+rVV10, at that k-point, the undistorted cell's highest filled orbital is 87% on S and 13% on Pt, counting only what lies within spheres about the atoms.", "No self-trapped hole was found. From the likeliest starting structure it spread too far to count as localised in both functionals, even when the forces that it exerts on the atoms were artificially increased. So the trapping energy is given as 0. A large polaron, wider than the cell, isn't ruled out.", "The remaining notes are on the crystal's structure and ground state.", "At its size, the gap in r²SCAN+rVV10 is typically 20 to 40% too narrow, by our tests, and can be under half the real one."]}, "run_times": {"this_property": ["Our DFT code, r²SCAN single point, 2 runs (3 atoms): 2 s (240 k-points) and 7 s (864 k-points) on 4 vCPUs (Intel Xeon).", "Our DFT code, r²SCAN single point with band energies, 3 runs (3 atoms, 450 k-points): from 4 s (bands at 47 k-points) to 11 s (bands at 232 k-points) on 4 vCPUs (Intel Xeon), summing to 21 s.", "Our DFT code, r²SCAN DFPT Γ-point phonons, permittivity and Born charges with their ground state (3 atoms, 450 k-points, 576-point k-mesh for the field's response in a reduced basis): 79 s on 4 vCPUs (AMD EPYC)."]}}